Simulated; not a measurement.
{"formula": "CuSbF6", "space_group": "P-31c", "property": "relaxed structure and formation energy", "method": {"name": "r²SCAN", "program": "dft", "known_error": "On oxides and halides in our tests, it missed measured formation enthalpies by 0.07 eV per atom and volumes by 1% on average. Its competing phases and elements may have used any of our builds. Put on one zero, their energies agreed within 0.13 meV per atom in nine of ten, but about one magnetic run in fifty ended in another state."}, "notes": ["A learned potential took the relaxation's first steps, and DFT finished it. No distortion of lower symmetry was looked for, except any that an order of spins or orbitals brings, so the crystal may be unstable against one.", "The values with spin–orbit coupling rest on a further run, with no atom moved. All the others leave it out.", "The hull is built from a list of measured and predicted phases of these elements, in the same method. Most of those were relaxed by a learned potential and then loosely by DFT, which in a few left the potential's cell as it was.", "In our tests the cohesive energies of 22 transition metals missed by 0.4 eV per atom on average, and a compound carries its elements' errors in proportion.", "The formation energy is relative to fcc Cu, rhombohedral Sb and F₂ molecules.", "r²SCAN puts Cu's and Ag's filled d levels too high, so such a compound's gap is typically 1 to 2 eV too narrow, and can close."], "structure": {"cell": {"a": 5.157, "c": 9.758}, "sites": [["Cu", "2c", "1/3", "2/3", 0.25], ["Sb", "2b", 0, 0, 0], ["F", "12i", 0.0345, 0.3204, 0.1158]], "relaxed_in": "r²SCAN", "before_relaxation": {"source": "a calculated one from the Alexandria database", "space_group": "P-31c", "cell": {"a": 5.26, "c": 9.822}, "sites": [["Cu", "2c", "1/3", "2/3", 0.25], ["Sb", "2b", 0, 0, 0], ["F", "12i", 0.0423, 0.3241, 0.1174]]}}, "values": {"formation_energy_eV_per_atom": -2.177, "energy_above_hull_meV_per_atom": 62, "cohesive_energy_eV_per_atom": 3.64, "band_gap_eV": 0.0, "states_at_fermi_level_per_eV_per_atom": null, "unenhanced_sommerfeld_coefficient_mJ_per_K2_per_mol_of_atoms": null, "density_g_per_cm3": 4.42, "volume_Å3_per_atom": 14.05, "magnetic_order": "none", "formation_energy_with_spin_orbit_eV_per_atom": -2.171, "band_gap_with_spin_orbit_eV": 0.0, "states_at_fermi_level_with_spin_orbit_per_eV_per_atom": null, "dimensions_of_bonding": 3, "is_polar": false, "nearest_neighbours_Å": {"Sb–F": 1.94, "Cu–F": 2.13}, "neighbours": {"Cu": "6 F at 2.13 Å [CuF₆ octahedron, angles 86 to 102°]", "Sb": "6 F at 1.94 Å [SbF₆ octahedron]", "F": "1 Sb at 1.94 Å and 1 Cu at 2.13 Å (Sb–F–Cu 143°)"}, "shortest_distances_of_other_pairs_Å": {"Cu–Sb": 3.85}, "lowest_mixture_of_other_formulas": [{"formula": "Sb2F7", "space_group": "P2_1/m", "share_of_atoms": 0.375, "formation_energy_eV_per_atom": -2.489, "structure_is_from": "the Materials Project"}, {"formula": "CuSbF7", "space_group": "Imma", "share_of_atoms": 0.375, "formation_energy_eV_per_atom": -2.259, "structure_is_by_analogy": true}, {"formula": "CuF2", "space_group": "P2_1/c", "share_of_atoms": 0.25, "formation_energy_eV_per_atom": -1.833, "structure_is_from": "the Materials Project"}], "energy_above_that_mixture_meV_per_atom": 62}, "notes_on_the_results": {"notes": ["Through its 6 F, Cu shares corners with 6 Sb. Through its 6 F, Sb shares corners with 6 Cu.", "Another structure of this formula, one from OQMD in space group Fm-3m, is level with the crystal, and its volume is about 16% larger.", "No lower state came from starting with parallel spins.", "Any gap is under 0.05 eV, as the valence and conduction bands touch or nearly do.", "With spin–orbit coupling it has no gap, as the valence and conduction bands touch. Without it there is none, as they touch.", "No value is given for the states at the Fermi level or the Sommerfeld coefficient, since the states vary too steeply with energy there for an average to describe them."]}, "run_times": {"relaxation_and_ground_state": ["The learned potential PET-MAD, first guess at the structure, which DFT may not use (16 atoms): 15 s on 4 vCPUs (AMD EPYC).", "r²SCAN single point, 4 runs (16 atoms): from 9 s (48 k-points, spin-polarised) to 17 s (150 k-points, spin-polarised, light settings) on 4 vCPUs (AMD EPYC), summing to 52 s.", "r²SCAN single point (16 atoms, 500 k-points): 9 s on 16 vCPUs (AMD EPYC).", "r²SCAN relaxation (16 atoms, 256 k-points, 7 steps): 13 s on 16 vCPUs (AMD EPYC).", "r²SCAN single point with band energies, 2 runs (16 atoms, 256 k-points): 12 s (bands at 144 k-points) and 15 s (bands at 441 k-points) on 16 vCPUs (AMD EPYC).", "r²SCAN single point with band energies (16 atoms, 256 k-points, bands at 21 k-points): 22 s on 4 vCPUs (AMD EPYC).", "r²SCAN single point with density of states (16 atoms, 108 k-points, 864-point k-mesh for the density of states): 10 s on 16 vCPUs (AMD EPYC).", "r²SCAN+SOC single point with density of states (16 atoms, 108 k-points, 864-point k-mesh for the density of states): 74 s on 16 vCPUs (AMD EPYC).", "r²SCAN+SOC single point with band energies (16 atoms, 108 k-points, bands at 11 k-points): 14 s on 16 vCPUs (AMD EPYC).", "Together these used 45 vCPU-minutes."]}}